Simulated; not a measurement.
{"formula": "RbPt2S3", "space_group": "R-3m", "property": "effective masses", "method": {"name": "r²SCAN without spin–orbit coupling or phonons, as the bare bands' conductivity masses, averaged over each edge's carriers at 300 K", "program": "The DFT code and BoltzTraP2 26.3.1", "known_error": "In our tests against HSE06 with spin–orbit coupling, r²SCAN's mean masses were 8% off for the electrons of 12 semiconductors and 13% off for the holes of nine, which were mostly too light."}, "notes": ["A carrier's mass is the harmonic mean over directions.", "The distance to the next band is the least at one k-point, among the states within 0.1 eV of the edge.", "Spin–orbit coupling on its heavy atoms can change the masses markedly.", "Coordinates of k are in the reciprocal axes of the conventional cell.", "The remaining notes are on the crystal's structure and ground state.", "The gap in r²SCAN is typically 20 to 30% too narrow, by our tests.", "With spin–orbit coupling a gap in r²SCAN is usually too narrow, so it needn't be nearer the real one than the gap without."], "values": {"electron_mass_mₑ": 0.55, "electron_masses_by_direction_mₑ": {"in the ab plane": 0.43, "along c": 1.3}, "electron_density_of_states_mass_mₑ": 1.4, "effective_density_of_conduction_states_at_300_K_per_cm3": 4e+19, "conduction_bottom_at": "zone-boundary point k = (0, 0.5, 1)", "distance_to_the_next_conduction_band_eV": 0.48, "hole_mass_mₑ": 1.8, "hole_masses_by_direction_mₑ": {"in the ab plane": 1.6, "along c": 2.6}, "hole_density_of_states_mass_mₑ": 7.3, "effective_density_of_valence_states_at_300_K_per_cm3": 5e+20, "valence_top_at": "near k = (0.23, 0.23, 1.5)", "distance_to_the_next_valence_band_eV": 0.15}, "structure": {"cell": {"a": 7.096, "c": 20.192}, "sites": [["Rb", "6c", 0, 0, 0.194], ["Pt", "3a", 0, 0, 0], ["Pt", "9e", 0.5, 0, 0], ["S", "18h", 0.1628, 0.8372, 0.6086]], "relaxed_in": "r²SCAN", "starting_structure": "a calculated one from the Materials Cloud three-dimensional crystals database, as copied in the data set Massive Atomic Diversity"}, "ground_state": {"method": "r²SCAN", "program": "dft", "energy_above_hull_meV_per_atom": 0, "magnetic_order": "none"}, "run_times": {"this_property": ["r²SCAN single point with band energies, 2 runs (12 atoms, 50 k-points): 10 s (bands at 1 k-point) and 15 s (bands at 28 k-points) on 4 vCPUs (AMD EPYC).", "r²SCAN single point with band energies, 5 runs (12 atoms, 50 k-points): from 11 s (bands at 176 k-points) to 17 s (bands at 320 k-points) on 16 vCPUs (AMD EPYC), summing to 69 s.", "BoltzTraP2, band interpolation and Boltzmann transport (12 atoms, 6 bands, 596 irreducible k-points): 11 s on 4 vCPUs (AMD EPYC).", "Together these used 21 vCPU-minutes."]}}